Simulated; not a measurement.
{"property": "adsorption energy", "adsorbate": "CO", "adsorbate_name": "carbon monoxide", "adsorbate_formula": "CO", "surface": "Ru(0001), with a full layer of H in fcc hollows", "series": ["Adsorption of light diatomic gases on Ru(0001), with a full layer of H in fcc hollows, changing the molecule", "Adsorption of CO on Ru(0001), changing how the surface is ended"], "definition": "The energy of the slab with one adsorbate, less those of the relaxed clean slab and the free adsorbate, so that a negative one means binding. It has no zero-point, thermal or spin–orbit term.", "method": "Plane-wave PAW DFT, with a dipole correction and Gaussian smearing of 0.2 eV, extrapolated to none. r²SCAN+rVV10 relaxed the slabs at a cutoff of 570 eV with a shifted 2×2 mesh, and their energies are single points with a shifted 3×3 mesh. rev-vdW-DF2, vdW-DF2 and RPBE each relaxed the lowest structure and its references again, with no search of its own (so a looser form may be lower in it) and with the slab scaled to its own lattice, at 510 eV (570 for vdW-DF2). The free adsorbate is in a box, at Γ with 0.01 eV of smearing. The DFT code's cutoffs are the middle of a smooth edge, and its single points have its search for lower electronic states. The slab's runs have no spin.", "slab": "The slab was cut from the bulk crystal, with 4 atomic layers. The lowest 2 are held at the bulk's places. Its cell has 64 Ru and 16 H, and one adsorbate on one side, which is 0.99 per nm².", "search": "The learned potential PET-MAD with D3 and another learned potential proposed poses from 208 starts and 24 further moves. DFT took a few steps in 8 trials, and went on to relax 5. The search was for the whole molecule, and didn't look for its reactions, whose products may lie much lower. Starts were put in contact, so a barrier may lie between the gas and a structure here.", "known_errors": "This sort of face wasn't checked against measurements. On others r²SCAN+rVV10 mostly bound small adsorbates too strongly, with mean errors of 23% for atoms, radicals and CO on bare metals, 31% for other molecules there and 41% on bare conducting compounds. Against the RPA on its own structures, on Cu, Ru, Mo and TiN, r²SCAN+rVV10 bound molecules more strongly by 0.42 eV on average (44%, in 38 cases), and atoms and radicals by 0.45 eV (12%, in 17). rev-vdW-DF2 did so by 21% and 13%. In 70 random cases, two searches that were at least as thorough as this one differed by over 0.05 eV in five (by up to 1.2 eV, or about 50%), and in a sixth only one of them found a minimum with the molecule whole. So a lower structure is missed in a few per cent or more. In 25 cases, 1.3 to 2 times the area moved the energy by 0.02 eV on average (1%), and 0.19 at most. On ten metallic faces two more held layers moved CO's and O's energies by 0.06 eV on average (2%), and by 0.13 at most.", "adsorption_energy_eV": {"r²SCAN+rVV10": -0.9, "rev-vdW-DF2": -0.79, "vdW-DF2": -0.47, "RPBE": -0.5}, "agreement": "The 4 functionals agree on the sign. They span 0.43 eV, or 48% of r²SCAN+rVV10's value.", "log10_of_the_desorption_rate_per_s": {"about": "Only an estimate, which takes the binding energy for the barrier. Its prefactor of 1e15 per second is assumed, and could be off by two or three powers of ten. Each 0.1 eV of error in the energy is about another, and r²SCAN+rVV10 mostly binds too strongly, so the true rate is probably higher, and may lie outside the range. A reaction may come first.", "150 °C": {"r²SCAN+rVV10": 4, "range_over_the_functionals": [4, 9]}, "300 °C": {"r²SCAN+rVV10": 7, "range_over_the_functionals": [7, 11]}}, "in_r²SCAN+rVV10": {"geometry": {"about": "A bond here is a distance within 0.4 Å of the sum of two covalent radii, or 0.3 Å with H.", "binding": "Its C is bonded to 1 Ru of the surface.", "bonds_to_the_surface": {"adsorbate C to surface Ru (which had 3 H among its neighbours)": {"ang": [1.84], "bond_index_ICOBI": [1.06]}}, "height_of_its_lowest_C_over_the_outermost_Ru_ang": 2.3, "its_most_changed_bonds_free_and_adsorbed_ang": {"C–O": [[1.126, 1.147]]}, "largest_move_in_the_slab_but_for_H_ang": {"Ru": 0.48}, "shortest_distance_to_its_periodic_images_ang": 10.79}, "parts_of_the_energy_eV": {"straining_the_slab": 0.98, "straining_the_adsorbate": 0.03, "joining_the_two_in_those_shapes": -1.91}, "rVV10's_term_within_the_whole_eV": -0.12, "bader_charges_e": {"net_on_the_adsorbate's_atoms": -0.13, "at_its_closest_bonds_before_and_after": {"adsorbate C": [1.21, 1.04], "surface Ru (which had 3 H among its neighbours)": [0.21, 0.4]}}, "dipole_of_the_free_adsorbate_debye": 0.18, "work_function_clean_and_covered_eV": [5.08, 5.19], "d_band_centre_of_the_clean_site_from_the_fermi_level_eV": {"Ru": -1.82}, "vibrations": {"about": "Harmonic and unscaled. The slab is fixed. Modes against the surface are rough, and those under 100 cm⁻¹ aren't listed.", "free_per_cm": [2196], "adsorbed_per_cm": [2046, 496, 494, 455], "change_of_zero_point_energy_on_adsorption_eV": 0.09}, "other_relaxed_structures": [{"binding": "Its C is bonded to 1 Ru of the surface. Within the slab 1 Ru–H bond opened.", "closest_bonds": ["adsorbate C to surface Ru (which had 3 H among its neighbours), 1.87 Å"], "energy_from_the_same_zero_eV": -0.84}, {"binding": "Its C is bonded to 3 Ru of the surface, in a hollow with no atom of the next layer beneath it. Within the slab 2 Ru–H bonds opened.", "closest_bonds": ["adsorbate C to surface Ru (which had 3 H among its neighbours), 2.06 Å", "adsorbate C to surface Ru (which had 3 H among its neighbours), 2.13 Å"], "energy_from_the_same_zero_eV": -0.82}, {"binding": "Its C is bonded to 3 Ru of the surface, in a hollow with an atom of the next layer beneath it. Within the slab 3 Ru–H bonds formed.", "closest_bonds": ["adsorbate C to surface Ru (which had 3 H among its neighbours), 2.09 Å", "adsorbate C to surface Ru (which had 3 H among its neighbours), 2.09 Å"], "energy_from_the_same_zero_eV": -0.79}, {"binding": "No atom of it is within bonding distance of the surface, and it has no ordinary hydrogen bond.", "energy_from_the_same_zero_eV": -0.13}], "structure": {"about": "In Å, from the slab's nearest atom, with z along the outward normal.", "cell_ang": [[10.788, 0.0, 0.0], [-5.394, 9.343, 0.0], [0.0, 0.0, 24.0]], "adsorbate": ["C -0.01 0.01 1.84", "O -0.01 0.01 2.99"], "nearest_atoms_of_the_slab": ["Ru 0.00 0.00 0.00", "H 0.00 1.73 0.57", "H -1.50 -0.87 0.57", "H 1.49 -0.86 0.57", "H -2.71 1.56 0.55", "H 2.70 1.56 0.55", "H 0.00 -3.12 0.55", "Ru -1.36 2.36 -0.49", "Ru -2.72 0.00 -0.49", "Ru 1.36 2.35 -0.49", "Ru -1.36 -2.36 -0.49", "Ru 2.72 0.00 -0.50", "Ru 1.35 -2.35 -0.50"]}}, "as_the_other_functionals_relaxed_it": {"rev-vdW-DF2": {"lattice_longer_by_percent": 0.5, "bond_from_its_C_to_Ru_ang": 1.86}, "vdW-DF2": {"lattice_longer_by_percent": 3.6, "bond_from_its_C_to_Ru_ang": 1.89}, "RPBE": {"lattice_longer_by_percent": 1.4, "bond_from_its_C_to_Ru_ang": 1.85}}, "orbital_levels_from_the_vacuum_eV": {"about": "An empty level within 1.2 eV of the vacuum is left out.", "r²SCAN+rVV10": {"free_adsorbate": {"highest_filled": -9.43, "lowest_empty": -1.61}}}, "runs_below": "They are those on the slab with its adsorbate, and any that ran out of memory. The references' had like inputs, and are left out with their warnings. The first steps were stopped after six on purpose, which the DFT code can call a failure.", "run_times": ["relaxations with a learned potential, and not DFT (82 atoms): 16 s on one shared H100.", "search for poses with the learned potential PET-MAD-S 1.6.0 and D3 (82 atoms): 563 s on 16 vCPUs (AMD EPYC).", "r²SCAN+rVV10 first steps from several poses in the DFT code, 2 runs (82 atoms): 524 to 612 s each on 8 vCPUs (AMD EPYC).", "r²SCAN+rVV10 relaxation (82 atoms): 165 s on 8 vCPUs (AMD EPYC).", "r²SCAN+rVV10 forces at displaced structures, for vibrations, in the DFT code (82 atoms): 703 s on 8 vCPUs (AMD EPYC).", "r²SCAN+rVV10 single point, 5 runs (82 atoms): 405 to 732 s each on 8 vCPUs (AMD EPYC).", "rev-vdW-DF2 relaxation (82 atoms): 144 s on 8 vCPUs (AMD EPYC).", "rev-vdW-DF2 single point (82 atoms): 121 s on 8 vCPUs (AMD EPYC).", "vdW-DF2 relaxation (82 atoms): 197 s on 8 vCPUs (AMD EPYC).", "vdW-DF2 single point (82 atoms): 138 s on 8 vCPUs (AMD EPYC).", "RPBE relaxation (82 atoms): 98 s on 8 vCPUs (AMD EPYC).", "RPBE single point (82 atoms): 123 s on 8 vCPUs (AMD EPYC)."]}